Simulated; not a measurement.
{"formula": "MgCo3MnO8", "space_group": "C2", "property": "effective masses", "method": {"name": "r²SCAN+U without spin–orbit coupling or phonons, as the bare bands' conductivity masses, averaged over each edge's carriers at 300 K", "program": "The DFT code and BoltzTraP2 26.3.1", "known_error": "We have no test on magnets or on bands as narrow as its holes', whose masses depend strongly on the functional and the U, and whose real carriers often hop as small polarons."}, "notes": ["A carrier's mass is the harmonic mean over directions.", "The distance to the next band is the least at one k-point, among the states within 0.1 eV of the edge.", "The masses are averaged over magnetic domains.", "The moments are held in their order, which a real crystal may have lost at 300 K. Another order, even of nearly the same energy, can halve or double a heavy mass.", "These masses can depend strongly on the U, and with the same U two codes differed by a quarter in one of our tests. Real carriers in such a crystal may hop as small polarons, which are left out.", "The remaining notes are on the crystal's structure and ground state.", "In our tests on oxides, the gap in r²SCAN with a U missed measured ones by 0.5 eV on average, and was about as often too wide as too narrow.", "r²SCAN+U can choose the wrong magnetic order, or give one to a crystal that really has none."], "caution": "Some of these results are doubtful; see the notes after them.", "values": {"electron_mass_mₑ": 1.7, "electron_masses_by_direction_mₑ": {"at 18° from a": 0.86, "along b": 2.3, "at 18° from the normal to the ab plane": 5.2}, "electron_density_of_states_mass_mₑ": 2.1, "effective_density_of_conduction_states_at_300_K_per_cm3": 7.6e+19, "distance_to_the_next_conduction_band_of_its_spin_eV": 0.14, "hole_mass_mₑ": 4.3, "hole_masses_by_direction_mₑ": {"at 7° from a": 3.7, "along b": 4.0, "at 7° from the normal to the ab plane": 5.4}, "hole_density_of_states_mass_mₑ": 4.1, "effective_density_of_valence_states_at_300_K_per_cm3": 2.1e+20, "distance_to_the_next_valence_band_of_its_spin_eV": 0.03}, "structure": {"cell": {"a": 9.68, "b": 5.608, "c": 6.811, "beta": 134.11}, "sites": [["Mg", "2a", 0, 0, 0], ["Co", "2b", 0, 0.7515, 0.5], ["Co", "4c", 0.2395, 0.496, 0.4756], ["Mn", "2b", 0, 0.2427, 0.5], ["O", "4c", 0.0661, 0.2331, 0.2936], ["O", "4c", 0.0677, 0.7589, 0.2967], ["O", "4c", 0.1788, 0.9928, 0.7047], ["O", "4c", 0.1841, 0.4975, 0.6942]], "relaxed_in": "r²SCAN+U (U = 2.3 eV on Co and 1.7 eV on Mn)", "starting_structure": "a calculated one from the Materials Project"}, "ground_state": {"method": "r²SCAN+U", "program": "dft", "energy_above_hull_meV_per_atom": 79, "magnetic_order": "antiferromagnetic"}, "notes_on_the_results": {"notes": ["The gap of these bands, 1.36 eV, is well under HSE06's, 2.47, but HSE06 can overstate the gaps of such compounds, so either may be the nearer.", "The magnetic cell is twice as large as the crystal's primitive cell. That folds the bands, so the next band can be the same one, brought from another wavevector.", "The remaining notes are on the crystal's structure and ground state.", "Another structure of this formula, one from the Materials Project in space group Cm, lies 11 meV per atom below the crystal."]}, "run_times": {"this_property": ["r²SCAN+U single point with band energies, 5 runs (26 atoms, 160 k-points, spin-polarised): from 84 s (bands at 109 k-points) to 2.9 min (bands at 320 k-points) on 16 vCPUs (AMD EPYC), summing to 11 min.", "BoltzTraP2, band interpolation and Boltzmann transport (26 atoms, 22 bands, 605 irreducible k-points): 25 s on 4 vCPUs (AMD EPYC).", "Together these used 3.1 vCPU-hours."]}}